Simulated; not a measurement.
{"material": "LaZn₅ on GaN(000-1)", "family": "contacts to nitride semiconductors", "design": {"semiconductor": "GaN", "face": "(000-1)", "contact": "LaZn5"}, "name": "LaZn₅ on GaN(000-1)", "semiconductor": "GaN", "semiconductor_face": "(000-1)", "contact": "LaZn5", "contact_structure": "relaxed from COD 2233312", "contact_space_group": "P6/mmm", "spin": "none, so any magnetic order is left out", "terminating_element": null, "segregated_element": null, "method": "Periodic cells of alternating semiconductor and contact, each with two interfaces and its own orientation of the contact, which takes the strain. The learned potential PET-MAD chose each cell's endings and arrangement. Our DFT code then relaxed all but the semiconductor's middle in r²SCAN (PAW, 480 eV). A barrier joins r²SCAN's Fermi level to the bulk's HSE06 band edges through the electrostatic potential in that middle, with spin–orbit coupling in the valence edge. It is the named face's, and the interface energy is the mean of that face's and the opposite one's. The interface energy is against the bulk semiconductor and the strained contact, whose strain energy is the learned potential's, at the chemical potentials given, which are in the middle of any range that is left free, and against the pure element for any added atoms. That with no reservoir has each cell at the potentials that favour it least, of those that the two crystals allow. A relaxation has settled once its forces are under 0.12 eV/Å and the next step promises under 0.03 eV, or once they are under 0.35 eV/Å and two steps have gained under 0.03 eV.", "check_against_measurements": {"summary": "This method failed its comparison with measurements on such contacts. Against published electron barriers of 13 contacts on GaN and AlN, it was 1.16 eV off (root mean square), though studies of n-type and p-type layers differ by more than that among themselves. Within one study, the difference between two contacts was 1.00 eV off, which is worse than the 0.42 eV of predicting none. AlGaN₂, BN, most compounds and interface energies are unchecked. That comparison came before the search was made to favour stoichiometric faces, and a rerun of most of its cases was still worse than predicting none. The calculated gaps of GaN and AlN are 3.15 and 5.61 eV, against a measured 3.43 (Liu et al., MRS Proceedings) and 6.02 (Physical Review B 82, 075208, 2010). So these values are this method's, and aren't known to be a real contact's.", "properties": {}}, "notes": ["with one cell, the barrier is that of the arrangement found, and another search could give a different one", "on this polar face the barrier is rough, as the potential's slope in the semiconductor's middle is followed in a straight line to the face", "every interface is clean and at 0 K; the search lets the outer 3 to 4 Å of each crystal mix, which for a reactive metal can take up most or all of the contact, as that may be only 11 Å thick", "the search is short and can miss the lowest arrangement, and the barriers have no image lowering or band bending", "the k-mesh is shifted to leave out the zone's centre, so states at a band's very edge aren't sampled; a negative barrier means that the Fermi level lies in the band, and its size is rough", "VASP supplied the band edges' small steps from the k-mesh to the true extrema, and the spin–orbit shift", "in choosing the cells, any more or less N than a stoichiometric face has was priced at whichever end of the semiconductor's range of chemical potentials favours it least", "the search could add or remove outer atoms, so the element that meets the contact needn't be the one that usually ends this face"], "electron_barrier_eV": 1.04, "hole_barrier_eV": 2.11, "hse06_band_gap_eV": 3.15, "interface_energy_J_per_m2": 1.04, "interface_energy_with_no_reservoir_J_per_m2": 1.23, "values_are": "means over the cells", "cells_without_a_result": 0, "barrier_standard_error_eV": 0.27, "barrier_standard_error_is": "from the 0.27 eV by which such a contact's cells usually scatter", "chemical_potentials_against_the_elements_eV": {"Ga": -0.65, "N": -0.65, "La": -1.05, "Zn": -0.21}, "cells": [{"contact_face": "(0001)", "contact_strains_percent": [1.8, 1.8], "area_angstrom2": 26.4, "formula": "Ga24La4N24Zn17", "electron_barrier_eV": 1.04, "hole_barrier_eV": 2.11, "interface_energy_J_per_m2": 1.04, "rough_electron_barrier_at_the_opposite_face_eV": 0.75, "k_mesh": [6, 6, 1], "largest_force_eV_per_angstrom": 0.07, "relaxation_settled": true, "thickest_mixed_layer_angstrom": 0.0, "contact_atoms": 21, "contact_atoms_over_3.6_angstrom_from_the_semiconductors": 15, "structure_from_the_learned_potential": {"lattice_angstrom": [[4.783, 2.761, 0.0], [-4.783, 2.761, 0.0], [1.484, 0.978, 35.553]], "species": ["Zn", "Zn", "Zn", "La", "Zn", "Zn", "Ga", "N", "Ga", "Ga", "N", "N", "Ga", "Ga", "Ga", "N", "N", "N", "Ga", "Ga", "Ga", "N", "N", "N", "Ga", "Ga", "Ga", "N", "N", "N", "Ga", "Ga", "Ga", "N", "N", "N", "Ga", "Ga", "Ga", "N", "N", "N", "Ga", "Ga", "Ga", "N", "N", "N", "Ga", "Ga", "Ga", "N", "N", "N", "Zn", "Zn", "La", "Zn", "Zn", "Zn", "La", "Zn", "Zn", "Zn", "Zn", "Zn", "La", "Zn", "Zn"], "cartesian_positions_angstrom": [[2.488, 4.103, -12.598], [-2.279, 4.091, -12.606], [0.116, 2.709, -12.602], [0.09, 5.483, -10.751], [-1.492, 2.743, -10.389], [1.697, 2.68, -10.387], [-1.658, 0.952, -8.162], [0.006, 5.517, -7.638], [1.67, 0.961, -8.148], [-0.001, 3.593, -8.146], [1.597, 2.762, -7.407], [-1.595, 2.753, -7.409], [-1.592, 2.758, -5.472], [0.002, -0.0, -5.558], [1.597, 2.762, -5.471], [-3.2, 3.672, -4.885], [3.206, 3.671, -4.883], [0.002, 3.697, -4.884], [-3.188, 3.682, -2.917], [3.188, 3.682, -2.917], [0.0, 3.682, -2.917], [-1.594, 2.761, -2.277], [0.0, 0.0, -2.277], [1.594, 2.761, -2.277], [-1.594, 2.761, -0.32], [0.0, 0.0, -0.32], [1.594, 2.761, -0.32], [-3.188, 3.682, 0.32], [3.188, 3.682, 0.32], [0.0, 3.682, 0.32], [-3.188, 3.682, 2.277], [3.188, 3.682, 2.277], [0.0, 3.682, 2.277], [-1.594, 2.761, 2.917], [0.0, 0.0, 2.917], [1.594, 2.761, 2.917], [-1.596, 2.765, 4.867], [0.004, 0.004, 4.867], [1.595, 2.761, 4.867], [-3.188, 3.684, 5.519], [3.189, 3.684, 5.504], [0.0, 3.684, 5.504], [-1.594, 0.924, 7.449], [0.0, 3.686, 7.449], [1.595, 0.924, 7.475], [1.594, 2.775, 8.1], [-1.585, 2.76, 8.101], [4.774, 2.76, 8.101], [1.596, 2.785, 10.04], [-1.577, 2.758, 10.042], [4.769, 2.758, 10.042], [1.594, 0.926, 10.626], [-1.593, 0.926, 10.716], [0.001, 3.687, 10.718], [3.187, 3.69, 12.695], [0.002, 3.693, 12.697], [-3.184, 3.692, 12.934], [1.594, 3.692, 14.695], [3.986, 2.311, 14.694], [-0.796, 2.31, 14.695], [1.594, 0.931, 16.779], [3.186, 3.687, 16.735], [-0.002, 3.692, 16.735], [-0.799, 2.311, 18.803], [1.594, 3.689, 18.803], [3.987, 2.31, 18.803], [1.593, 0.93, 20.859], [3.188, 3.686, 20.86], [-0.0, 3.689, 20.861]]}, "structure_relaxed_in_r2scan": {"lattice_angstrom": [[4.783, 2.761, 0.0], [-4.783, 2.761, 0.0], [1.303, 1.056, 35.632]], "species": ["Zn", "Zn", "Zn", "La", "Zn", "Zn", "Ga", "N", "Ga", "Ga", "N", "N", "Ga", "Ga", "Ga", "N", "N", "N", "Ga", "Ga", "Ga", "N", "N", "N", "Ga", "Ga", "Ga", "N", "N", "N", "Ga", "Ga", "Ga", "N", "N", "N", "Ga", "Ga", "Ga", "N", "N", "N", "Ga", "Ga", "Ga", "N", "N", "N", "Ga", "Ga", "Ga", "N", "N", "N", "Zn", "Zn", "La", "Zn", "Zn", "Zn", "La", "Zn", "Zn", "Zn", "Zn", "Zn", "La", "Zn", "Zn"], "cartesian_positions_angstrom": [[2.664, 4.017, -12.642], [-2.123, 3.982, -12.637], [0.304, 2.644, -12.635], [0.255, 5.388, -10.754], [-1.253, 2.697, -10.427], [1.832, 2.521, -10.418], [-1.704, 0.978, -8.18], [-0.048, 5.549, -7.606], [1.609, 1.01, -8.146], [-0.072, 3.623, -8.147], [1.543, 2.805, -7.401], [-1.659, 2.778, -7.406], [-1.624, 2.771, -5.48], [-0.025, 0.013, -5.562], [1.569, 2.779, -5.477], [-3.227, 3.688, -4.875], [3.18, 3.685, -4.874], [-0.028, 3.71, -4.875], [-3.188, 3.682, -2.917], [3.188, 3.682, -2.917], [0.0, 3.682, -2.917], [-1.594, 2.761, -2.277], [0.0, 0.0, -2.277], [1.594, 2.761, -2.277], [-1.594, 2.761, -0.32], [0.0, 0.0, -0.32], [1.594, 2.761, -0.32], [-3.188, 3.682, 0.32], [3.188, 3.682, 0.32], [0.0, 3.682, 0.32], [-3.188, 3.682, 2.277], [3.188, 3.682, 2.277], [0.0, 3.682, 2.277], [-1.594, 2.761, 2.917], [0.0, 0.0, 2.917], [1.594, 2.761, 2.917], [-1.595, 2.763, 4.869], [0.002, 0.002, 4.869], [1.595, 2.762, 4.869], [-3.188, 3.684, 5.511], [3.189, 3.683, 5.502], [0.0, 3.683, 5.502], [-1.593, 0.923, 7.452], [0.001, 3.685, 7.452], [1.595, 0.923, 7.468], [1.595, 2.77, 8.092], [-1.588, 2.761, 8.092], [4.779, 2.762, 8.092], [1.596, 2.775, 10.046], [-1.582, 2.758, 10.045], [4.775, 2.758, 10.046], [1.596, 0.923, 10.647], [-1.592, 0.923, 10.704], [0.001, 3.685, 10.703], [3.204, 3.688, 12.683], [0.006, 3.686, 12.683], [-3.176, 3.686, 12.964], [1.605, 3.684, 14.719], [3.999, 2.307, 14.709], [-0.784, 2.304, 14.707], [1.607, 0.925, 16.789], [3.211, 3.686, 16.751], [0.004, 3.684, 16.75], [-0.788, 2.304, 18.828], [1.604, 3.684, 18.817], [4.002, 2.306, 18.825], [1.603, 0.92, 20.893], [3.198, 3.678, 20.886], [0.008, 3.679, 20.887]]}}], "notes_on_the_results": {"notes": ["the search could add or remove atoms at the chemical potentials given, as if from a reservoir, and the interface energy includes what that gained; had the two crystals been their only source, with pure elements left over, the same cells would give 1.23 J/m², or less if those elements reacted in turn"]}, "run_times": ["structure search with the learned potential PET-MAD (69 atoms): 293 s on 16 vCPUs (Intel Xeon).", "r²SCAN relaxation in our DFT code (69 atoms): 167 s on 16 vCPUs (Intel Xeon).", "r²SCAN single point in our DFT code (69 atoms): 382 s on 16 vCPUs (Intel Xeon)."]}